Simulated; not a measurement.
{"title": "GaCl(g) → GaCl*, on H-covered AlN(0001)-2×2 with N adatoms", "sort": "adsorption of a growth species", "process": "epitaxy on AlN from the vapour, or its doping, pretreatment or contamination", "equation": "GaCl(g) → GaCl*", "surface": "H-covered AlN(0001)-2×2 with N adatoms: the face that ends in Al, with one adatom over a hollow and one rest atom in each 2×2 unit. Each dangling bond bears H. In the equation, * marks a group on the surface.", "molecules": ["gallium monochloride"], "series": [{"series": "adsorption of a growth species, as the crystal changes (reaction: GaCl(g) → GaCl*; face: (0001)-2×2 with N adatoms; cover: H)", "what_changes": "the crystal", "here": "AlN"}, {"series": "adsorption of a growth species, as the reaction changes (crystal: AlN; face: (0001)-2×2 with N adatoms; cover: H)", "what_changes": "the reaction", "here": "GaCl(g) → GaCl*"}, {"series": "adsorption of a growth species, as the face changes (reaction: GaCl(g) → GaCl*; crystal: AlN; cover: H)", "what_changes": "the face", "here": "(0001)-2×2 with N adatoms"}], "method": {"slab": "The slab has 8 atomic layers, and was built at the bulk's r²SCAN+rVV10 lattice constants. Its lowest two layers are held, as is the underside's ending of H on three dangling bonds in four and BF₃ on the fourth. The top's reconstruction and cover were chosen, and weren't tested against others. For this record DFT relaxed all but the 45 held atoms of the slab's 126 (Al₄₈B₃N₅₁H₁₅F₉), in a periodic cell of 10.75 by 10.75 Å at 120° (1.00 nm²) that is 27.5 Å high.", "dft": "Plane-wave PAW DFT in our DFT code, with a cutoff of 570 eV (around which the plane waves fade out), a 2×2 mesh of k-points shifted from Γ by 0.5 and 0.5 of a step, Gaussian smearing of 0.02 eV and a dipole correction. Each gas is one molecule in a box, at the same cutoff. Structures were converged on r²SCAN+rVV10's own forces, to 0.03 eV/Å unless a doubt says otherwise, by our optimiser, in which a learned potential only chooses the next point. Each energy is then a single point with a search for lower electronic states, magnetic ones included. The values in HSE06-D3(BJ), rev-vdW-DF2, RPBE and ωB97M-V are such single points on r²SCAN+rVV10's structures, and not those methods' own minima or saddles. RPBE has no dispersion term, so can put a state that dispersion binds, as it does a large adsorbed molecule, far too high.", "search": "Where a state's sites or forms were searched, that was done with the potential PET-MAD (PET-MAD-S 1.6, learned from r²SCAN without spin), with D3(BJ) added. DFT relaxed the lowest few, and its lowest is given, passing over any that were seen to have split or swapped atoms. A lower form may exist.", "warnings": "The optimiser's points go through the program's interface for dynamics, which can warn of a trajectory's energy whenever the search jumps to an unrelated structure. A real change of electronic state at a given structure shows against its single point, and is then listed as a doubt."}, "known_errors": ["This sort of step hasn't been checked against measurements. Where 17 of our saddles' energies from the gas were set against experiments, mostly for small molecules on silicon and metals, r²SCAN+rVV10 was off by 0.38 eV on average (70% of their mean size), and too low in 16. On the same structures the error was 0.30 eV (55%) in rev-vdW-DF2, 0.28 eV (51%) in RPBE.", "On our structures, mostly of non-metals, VASP's single points repeated 133 of r²SCAN+rVV10's barriers to 0.008 eV on average (1% of their mean size), and 159 reaction energies to 0.012 eV (1%). A finer k-mesh moved such values by under 0.01 eV on average (under 1%), and by 0.17 eV at most.", "Energies are electronic ones, extrapolated to no smearing, with no zero-point, thermal or entropy terms and no spin–orbit coupling. They hold for this slab and coverage, and the slab's size wasn't varied for this case."], "doubts": ["Some of these results are doubtful; see the notes after them."], "values": [{"quantity": "adsorption energy", "definition": "The energy with the molecule in the lowest place that was found, less that of the surface and the molecule apart, so it's negative where it binds. No path from the gas was calculated. Forms in which it takes a covering atom from the surface, which can lie lower, were passed over.", "eV": {"r²SCAN+rVV10": -1.28, "HSE06-D3(BJ)": -1.41, "rev-vdW-DF2": -0.88, "RPBE": -0.45, "ωB97M-V": -1.12}, "agreement": "The slab's 4 methods with dispersion agree on the sign, and span 0.53 eV, or 41% of r²SCAN+rVV10's value. RPBE, without dispersion, has the same sign as r²SCAN+rVV10."}], "states": {"about": "All of these are r²SCAN+rVV10's, unless a key names another method. An atom's number is its place in the cell, and a bonded neighbour is any atom within about 1.3 times the sum of the covalent radii, which at a saddle can be a mere contact. A slab's gap and edges are those of the whole thin slab at its k-points, surface states and underside included, so they aren't the material's own. Those points omit Γ, so they can overstate even the slab's gap, and serve only to compare states. Where a molecule has no bound empty level, its LUMO is a state of its box. The dipole is the whole cell's, and is positive where its positive end is on top.", "each": [{"state": "the surface", "formula": "Al₄₈B₃N₅₁H₁₅F₉", "forms_relaxed_by_dft": 1, "gap_eV": {"r²SCAN+rVV10": 4.36, "HSE06-D3(BJ)": 5.11}, "band_edges_from_the_vacuum_eV": {"r²SCAN+rVV10": {"highest_filled": -6.33, "lowest_empty": -1.97}, "HSE06-D3(BJ)": {"highest_filled": -6.86, "lowest_empty": -1.75}}, "dipole_e_Å": 1.11}, {"state": "GaCl in the gas", "formula": "GaCl", "bonded_neighbours_Å": {"Ga1": "Cl2 2.20", "Cl2": "Ga1 2.20"}, "bader_charges_e": {"Ga1": 0.65, "Cl2": -0.65}, "homo_lumo_gap_eV": {"r²SCAN+rVV10": 4.64, "HSE06-D3(BJ)": 5.15}}, {"state": "GaCl on the surface", "formula": "Al₄₈GaB₃N₅₁H₁₅ClF₉", "forms_relaxed_by_dft": 5, "bonded_neighbours_Å": {"Ga127": "N119 1.97, Cl128 2.15, Al6 2.46", "Cl128": "Ga127 2.15"}, "bader_charges_e": {"Ga127": 0.5, "Cl128": -0.62}, "gap_eV": {"r²SCAN+rVV10": 3.39, "HSE06-D3(BJ)": 4.0}, "band_edges_from_the_vacuum_eV": {"r²SCAN+rVV10": {"highest_filled": -6.24, "lowest_empty": -2.85}, "HSE06-D3(BJ)": {"highest_filled": -6.62, "lowest_empty": -2.63}}, "dipole_e_Å": 0.55, "positions_Å": "Al6 3.63 3.02 16.10; N119 2.37 5.22 17.62; Ga127 3.26 3.68 18.44; Cl128 3.16 3.89 20.58"}]}, "notes_on_the_results": {"doubts": ["With the molecule on it, the slab's own Al6–N119 parted, so the adsorption energy includes that opening."]}, "run_times": ["relaxations with the learned potential PET-MAD and D3(BJ) (128 atoms): 259 s on 8 vCPUs (AMD EPYC).", "r²SCAN+rVV10 relaxation in our DFT code, with the learned potential PET-MAD choosing the steps, 6 runs (126 to 128 atoms): 60 to 605 s each on 16 vCPUs (AMD EPYC, AMD EPYC 9755, Intel Xeon).", "r²SCAN+rVV10 single point in our DFT code, with a search for lower electronic states, 6 runs (126 to 128 atoms): 136 to 300 s each on 16 vCPUs (AMD EPYC, AMD EPYC 9755, Intel Xeon).", "rev-vdW-DF2 single point in our DFT code, with a search for lower electronic states, 2 runs (126 to 128 atoms): 159 to 174 s each on 16 vCPUs (AMD EPYC 9755).", "RPBE single point in our DFT code, with a search for lower electronic states, 2 runs (126 to 128 atoms): 91 to 178 s each on 16 vCPUs (Intel Xeon).", "HSE06-D3(BJ) single point in our DFT code, with a search for lower electronic states, 2 runs (126 to 128 atoms): 620 to 817 s each on 16 vCPUs (Intel Xeon).", "ωB97M-V single point in our DFT code, with a search for lower electronic states, 2 runs (126 to 128 atoms): 1,478 to 1,794 s each on 16 vCPUs (AMD EPYC).", "r²SCAN+rVV10 relaxation of a molecule in our DFT code, with the learned potential PET-MAD choosing the steps (2 atoms): 22 s on 8 vCPUs (AMD EPYC).", "r²SCAN+rVV10 single point of a molecule in our DFT code, with a search for lower electronic states (2 atoms): 35 s on 8 vCPUs (AMD EPYC).", "rev-vdW-DF2 single point of a molecule in our DFT code, with a search for lower electronic states (2 atoms): 21 s on 8 vCPUs (AMD EPYC).", "RPBE single point of a molecule in our DFT code, with a search for lower electronic states (2 atoms): 11 s on 8 vCPUs (AMD EPYC).", "HSE06-D3(BJ) single point of a molecule in our DFT code, with a search for lower electronic states (2 atoms): 19 s on 8 vCPUs (AMD EPYC).", "ωB97M-V single point of a molecule in our DFT code, with a search for lower electronic states (2 atoms): 43 s on 8 vCPUs (AMD EPYC)."]}